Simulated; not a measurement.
{"formula": "RbSn2Br5", "space_group": "I4/mcm", "property": "relaxed structure and ground state", "method": {"name": "PBE+D3", "program": "dft", "in_general": "The crystal is relaxed with density functional theory in a plane-wave PAW code, using PBE+D3, with spin. That is PBE, a GGA functional, with the D3(BJ) correction for dispersion forces. DFT starts from a learned potential's guess (PET-MAD or PET-OMat) where that lies near the starting structure, and from the starting structure too where the guess goes far. A few collinear magnetic orders are tried wherever a moment survives, and the relaxation keeps the starting symmetry unless such an order lowers it. All this is at 0 K, for perfectly ordered crystals, without zero-point energy, spin–orbit coupling or a Hubbard U."}, "structure": {"cell": {"a": 8.324, "c": 14.705}, "sites": [["Rb", "4a", 0, 0, 0.25], ["Sn", "8h", 0.1717, 0.6717, 0], ["Br", "4c", 0, 0, 0], ["Br", "16l", 0.158, 0.658, 0.3655]], "relaxed_in": "PBE+D3", "starting_structure": "a calculated one from the Materials Project", "before_relaxation": {"space_group": "I4/mcm", "cell": {"a": 8.472, "c": 15.096}, "sites": [["Rb", "4a", 0, 0, 0.25], ["Sn", "8h", 0.1815, 0.6815, 0], ["Br", "4c", 0, 0, 0], ["Br", "16l", 0.1631, 0.6631, 0.3672]]}}, "values": {"volume_Å3_per_atom": 31.84, "density_g_per_cm3": 4.71, "formation_energy_eV_per_atom": -1.075, "band_gap_eV": 2.33, "least_direct_gap_eV": 2.53, "magnetic_order": "none"}, "notes_on_the_results": {"notes": ["Relaxed RbSn₂Br₅: space group I4/mcm, 16 atoms in the primitive cell, 31.84 Å³ per atom, 4.71 g/cm³", "Neighbours: Rb has 10 Br (8 at 3.57 and 2 at 3.68 Å). Sn has 8 Br (2 at 2.82, 2 at 3.08 and 4 at 3.38 Å). Br1 has 4 Sn at 3.08 Å and 2 Rb at 3.68 Å. Br2 has 3 Sn (1 at 2.82 and 2 at 3.38 Å) and 2 Rb at 3.57 Å.", "Formation energy: −1.075 eV per atom, from bcc Rb (space group Im-3m), white Sn (space group I4_1/amd; PBE+D3 puts this form 49 meV per atom lower than grey Sn) and solid Br₂ (space group Cmce).", "Magnetism: no moments survive from a start with parallel spins.", "Band gap (PBE+D3): 2.33 eV, indirect, from a point near k = (0.25, 0.25, 0.93) to the zone-boundary point k = (0, 0, 1). At their nearest, the two edges' k-points lie 0.27 Å⁻¹ apart. The least direct gap is 2.53 eV, at the zone-boundary point k = (0, 0, 1). Here k is in the reciprocal axes of the conventional cell."]}, "run_times": {"this_calculation": ["PBE+D3 single point, 2 runs (16 atoms): 9 s (16 k-points, spin-polarised) and 21 s (75 k-points) on 4 vCPUs.", "PBE+D3 relaxation (16 atoms, 16 k-points, 7 steps): 14 s on 4 vCPUs (AMD EPYC).", "PBE+D3 single point with band energies, 3 runs (16 atoms, 16 k-points): from 15 s (bands at 38 k-points) to 16 s (bands at 15 k-points) on 4 vCPUs, summing to 46 s.", "s-dftd3, D3 dispersion energies at several volumes (16 atoms): 1 s on 4 vCPUs (AMD EPYC).", "Together these used 6.1 vCPU-minutes."]}}